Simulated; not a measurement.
{"formula": "NiGeF4", "space_group": "Pmn2_1", "property": "electronic permittivity and Born charges", "method": {"name": "HSE06 perturbation theory, with the ions held, on the structure from r²SCAN+U (U = 2.4 eV on Ni), in its magnetic order", "program": "dft", "known_error": "In our tests of HSE06 on 15 magnetic insulators, beside four in which it gave no value or didn't finish, the electronic permittivity was typically 6% from the measured one, and no crystal's mean error was much over 10%, except in two compounds of Eu, whose values were 20 and 51% too high, but no tested crystal was made of layers or chains."}, "notes": ["The indices and the reflectance, at normal incidence, hold well below the gap and above the vibrations, and the polarisability is by Clausius and Mossotti's relation. A single permittivity is a mean over directions, and the single index and the reflectance follow from the mean electronic permittivity. The principal indices are listed lowest first, and the birefringence is their spread.", "Tensors have x along a and y in the plane of a and b, and a Born tensor is that of the atom at its site's listed position, with a row for each direction of the field. An element's sites are numbered in the structure's order.", "The remaining notes are on the crystal's structure and ground state.", "In our tests on five chlorides and bromides, the gap in r²SCAN with a U was up to 1.5 eV too narrow. We have tested no fluoride, whose gap may be several eV too narrow.", "r²SCAN+U can choose the wrong magnetic order, or give one to a crystal that really has none."], "caution": "Some of these results are doubtful; see the notes after them.", "structure": {"cell": {"a": 5.53, "b": 6.774, "c": 4.862}, "sites": [["Ni", "2a", 0, 0.035, 0], ["Ge", "2a", 0, 0.6687, 0.4266], ["F", "2a", 0, 0.293, 0.1436], ["F", "2a", 0, 0.7925, 0.7646], ["F", "4b", 0.2201, 0.874, 0.2638]], "relaxed_in": "r²SCAN+U (U = 2.4 eV on Ni)", "starting_structure": "a calculated one from the Alexandria database"}, "values": {"electronic_permittivity": 2.47, "refractive_index": 1.57, "principal_refractive_indices": [1.563, 1.573, 1.581], "birefringence": 0.019, "reflectance_below_the_gap": 0.05, "electronic_polarisability_Å3_per_formula_unit": 7.16, "electronic_permittivity_tensor": [[2.48, 0, 0], [0, 2.5, 0], [0, 0, 2.44]], "born_charges_e": [{"site": "Ni", "mean": 2.17, "tensor": [[2.14, 0, 0], [0, 2.25, -0.16], [0, 0, 2.14]]}, {"site": "Ge", "mean": 2.57, "tensor": [[2.3, 0, 0], [0, 2.84, 0.2], [0, 0.18, 2.56]]}, {"site": "F1", "mean": -1.17, "tensor": [[-1.2, 0, 0], [0, -1.44, -0.31], [0, -0.29, -0.85]]}, {"site": "F2", "mean": -1.2, "tensor": [[-0.52, 0, 0], [0, -1.16, -0.83], [0, -1.06, -1.93]]}, {"site": "F3", "mean": -1.18, "tensor": [[-1.36, -0.62, -0.12], [-0.41, -1.24, 0.37], [-0.09, 0.48, -0.96]]}]}, "ground_state": {"method": "r²SCAN+U", "program": "dft", "energy_above_hull_meV_per_atom": 173, "magnetic_order": "antiferromagnetic"}, "notes_on_the_results": {"notes": ["Light that passes straight through the layers has indices of 1.563 and 1.573, which differ by 0.011.", "The structure's stability wasn't tested in HSE06. In r²SCAN+U a vibration at Γ is imaginary, at 97i cm⁻¹.", "The remaining notes are on the crystal's structure and ground state.", "The crystal's relaxation moved far from the starting structure."]}, "run_times": {"this_property": ["HSE06 single point (24 atoms, 8 k-points, spin-polarised): 45 s on 16 vCPUs (Intel Xeon).", "HSE06 DFPT permittivity and Born charges with their ground state (24 atoms, 8 k-points, further k-points of its own for the field's response, spin-polarised): 7.2 min on 32 vCPUs (Intel Xeon).", "Together these used 4.0 vCPU-hours."]}}